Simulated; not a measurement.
{"formula": "MnGa2Se3S", "space_group": "P1", "property": "surface energy and band edges", "of": {"face": "(1 -1 0)", "terminations": ["MnGaSeS, with Se at 1.97 Å beneath it as cut", "GaSe, with Se at 0.12 Å beneath it as cut"]}, "method": {"name": "r²SCAN on a slab", "program": "dft"}, "notes": ["The cut breaks 2.4 Ga–S (2.30 Å), 2.4 Ga–Se (2.42 Å) and 2.4 Mn–Se (2.55 Å) bonds per nm², for the two new faces together.", "The slab's two sides differ, so its energy and stress are their means, and any pair of numbers is in the order of the terminations.", "The slab is bare and stoichiometric. A learned potential (PET-OMat) chose its cut.", "The remaining notes are on the crystal's structure and ground state.", "r²SCAN can choose the wrong magnetic order, or give one to a crystal that really has none."], "caution": "Some of these results are doubtful; see the notes after them.", "values": {"mean_surface_energy_J_per_m2": null, "ionisation_energy_eV": null, "electron_affinity_eV": null}, "structure": {"cell": {"a": 5.617, "b": 5.674, "c": 6.647, "alpha": 115.18, "beta": 114.21, "gamma": 90.54}, "sites": [["Mn", "1a", 0, 0, 0], ["Ga", "1a", 0.2412, 0.7315, 0.4869], ["Ga", "1a", 0.4842, 0.4854, 0.9931], ["Se", "1a", 0.104, 0.5861, 0.7231], ["Se", "1a", 0.6048, 0.1196, 0.7238], ["Se", "1a", 0.8573, 0.8676, 0.2614], ["S", "1a", 0.372, 0.3828, 0.2475]], "relaxed_in": "r²SCAN", "starting_structure": "a calculated one from the Open Quantum Materials Database", "slab": {"atoms": 70, "thickness_A": 20.1, "surface_cell": {"a": 6.68, "b": 13.04, "gamma": 102.6}}}, "ground_state": {"method": "r²SCAN", "program": "dft", "energy_above_hull_meV_per_atom": 4, "magnetic_order": "antiferromagnetic"}, "notes_on_the_results": {"notes": ["As cut, the slab has an electric field inside, from a polar cut or from charge that passes between its sides, and it wasn't relaxed. Another termination of this face needn't have one. Such a field tilts a slab's levels, and makes its energy depend on its thickness. So its figures are unreliable, and none is given as a value.", "The remaining notes are on the crystal's structure and ground state.", "Without a U, the gap in r²SCAN of a compound with moments on an open d shell can be several times too narrow."], "on_the_method": {"known_error": "None applies, since it gives no value."}}, "run_times": {"this_property": ["The learned potential PET-OMat, first guess at the structure, which DFT may not use (14 atoms): 7 s on 4 vCPUs (AMD EPYC).", "The learned potential PET-OMat, screening and relaxations of candidate slabs, 6 runs (at most 96 atoms): from 64 s (1 face) to 3.3 min (13 faces) on 16 vCPUs, summing to 11 min.", "r²SCAN single point, 33 runs (spin-polarised): from 9 s (14 atoms, 40 k-points) to 13 min (70 atoms, 54 k-points, cell with vacuum) on 16 vCPUs, summing to 1.8 h.", "r²SCAN single point (14 atoms, 30 k-points, spin-polarised): 33 s on 4 vCPUs (Intel Xeon).", "r²SCAN relaxation in a fixed cell, 2 runs (4 k-points, spin-polarised, cell with vacuum): 4.1 min (56 atoms, 12 steps) and 4.1 min (84 atoms, 7 steps) on 16 vCPUs (AMD EPYC).", "r²SCAN single point with band energies (84 atoms, 9 k-points, bands at 14 k-points, spin-polarised, cell with vacuum): 6.0 min on 16 vCPUs (AMD EPYC).", "r²SCAN single point with band energies (14 atoms, 24 k-points, bands at 1 k-point, spin-polarised): 34 s on 4 vCPUs (AMD EPYC).", "HSE06 single point with band energies (14 atoms, 24 k-points, bands at 5 k-points, spin-polarised): 55 s on 16 vCPUs (AMD EPYC).", "HSE06 single point (56 atoms, 4 k-points, spin-polarised, cell with vacuum): 11 min on 16 vCPUs (AMD EPYC).", "Together these used 39 vCPU-hours.", "These runs were for 9 cuts of its faces together."]}}